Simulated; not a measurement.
{"formula": "PtAs2", "space_group": "Pa-3", "property": "the elastic constants, and the bulk, shear and Young's moduli", "method": {"name": "small strains, starting from the crystal as relaxed in vdW-DF3-opt2", "program": "VASP 6.6.1", "run_in": "vdW-DF3-opt2", "as_run": ["VASP strained the relaxed crystal, in vdW-DF3-opt2."], "in_general": "The cell is strained slightly along each independent direction, its atoms are relaxed, and the elastic constants are read from the stresses, in the ground state's own method and magnetic order. The moduli are Hill's means for a dense polycrystal at 0 K. They say how a perfect crystal gives at first, and nothing of when it yields or breaks. Our DFT code, VASP or ABINIT gives the forces and stresses, and our own scripts fit the constants to them. Outside our DFT code they also relax the atoms, and they correct VASP's stress for its cutoff."}, "notes": ["VASP strained the relaxed crystal, in vdW-DF3-opt2."], "structure": {"cell": {"a": 6.029}, "sites": [["Pt", "4a", 0, 0, 0], ["As", "8c", 0.3835, 0.3835, 0.3835]], "relaxed_in": "vdW-DF3-opt2", "starting_structure": "a measured one from the Crystallography Open Database"}, "values": {"bulk_modulus_in_GPa": 142, "shear_modulus_in_GPa": 87, "Young's_modulus_in_GPa": 217}, "notes_on_the_results": {"notes": ["Elastic constants in GPa (atoms relaxed under strains of about 1%): C₁₁ = 302, C₁₂ = 62.1, C₄₄ = 69.8.", "A polycrystal, by Hill's mean: bulk modulus 142 GPa, shear modulus 86.9 GPa, Young's modulus 217 GPa, Poisson's ratio 0.25."]}, "run_times": {"this_calculation": ["The learned potential PET-OMat, finite-difference Hessian to precondition DFT's relaxation, 2 runs (12 atoms): 11 to 13 s each on 4 vCPUs (AMD EPYC).", "VASP, vdW-DF3-opt2 relaxation in a fixed cell for the elastic constants, 2 runs (12 atoms, 10×10×10 k-mesh, 3 steps): 27 to 33 min each on 16 vCPUs.", "Together these used 16 vCPU-hours."]}}